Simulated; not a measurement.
{"formula": "Pd15ZnBi4", "space_group": "P4/mmm", "property": "relaxed structure and formation energy", "method": {"name": "r²SCAN", "program": "dft", "known_error": "On compounds other than oxides and halides in our tests, it missed measured formation enthalpies by 0.06 eV per atom and volumes by 1.6% on average. Its competing phases and elements may have used any of our builds. Put on one zero, their energies agreed within 0.13 meV per atom in nine of ten, but about one magnetic run in fifty ended in another state."}, "notes": ["A learned potential took the relaxation's first steps, and DFT finished it. No distortion of lower symmetry was looked for, except any that an order of spins or orbitals brings, so the crystal may be unstable against one.", "The hull is built from a list of measured and predicted phases of these elements, in the same method. Most of those were relaxed by a learned potential and then loosely by DFT, which in a few left the potential's cell as it was.", "In our tests the cohesive energies of 22 transition metals missed by 0.4 eV per atom on average, and a compound carries its elements' errors in proportion.", "Without spin–orbit coupling, which lowers free atoms of Tl, Pb, Bi and Po, the cohesive energy is too high.", "The states at the Fermi level are averaged over about 0.1 eV.", "A label such as Pd1 counts that element's sites, in the structure's order.", "The formation energy is relative to fcc Pd (ferromagnetic in r²SCAN, unlike the real metal; the moments lower that metal by about 10 meV per Pd atom), hcp Zn and rhombohedral Bi.", "Our list of phases has no other structure of this formula, so none was compared."], "structure": {"cell": {"a": 4.081, "c": 20.042}, "sites": [["Pd", "1a", 0, 0, 0], ["Pd", "2e", 0, 0.5, 0.5], ["Pd", "2g", 0, 0, 0.1968], ["Pd", "2g", 0, 0, 0.3986], ["Pd", "4i", 0, 0.5, 0.0904], ["Pd", "4i", 0, 0.5, 0.2958], ["Zn", "1c", 0.5, 0.5, 0], ["Bi", "2h", 0.5, 0.5, 0.187], ["Bi", "2h", 0.5, 0.5, 0.3962]], "relaxed_in": "r²SCAN", "before_relaxation": {"source": "a calculated one from the Alexandria database", "space_group": "P4/mmm", "cell": {"a": 4.108, "c": 20.324}, "sites": [["Pd", "1a", 0, 0, 0], ["Pd", "2e", 0, 0.5, 0.5], ["Pd", "2g", 0, 0, 0.197], ["Pd", "2g", 0, 0, 0.3986], ["Pd", "4i", 0, 0.5, 0.091], ["Pd", "4i", 0, 0.5, 0.2958], ["Zn", "1c", 0.5, 0.5, 0], ["Bi", "2h", 0.5, 0.5, 0.1872], ["Bi", "2h", 0.5, 0.5, 0.3964]]}}, "values": {"formation_energy_eV_per_atom": -0.259, "energy_above_hull_meV_per_atom": 10, "cohesive_energy_eV_per_atom": 3.86, "band_gap_eV": 0.0, "states_at_fermi_level_per_eV_per_atom": 0.44, "unenhanced_sommerfeld_coefficient_mJ_per_K2_per_mol_of_atoms": 1.03, "density_g_per_cm3": 12.42, "volume_Å3_per_atom": 16.69, "magnetic_order": "none", "formation_energy_with_spin_orbit_eV_per_atom": -0.213, "band_gap_with_spin_orbit_eV": 0.0, "states_at_fermi_level_with_spin_orbit_per_eV_per_atom": 0.44, "dimensions_of_bonding": 3, "is_polar": false, "nearest_neighbours_Å": {"Pd–Pd": 2.73, "Pd–Zn": 2.73, "Pd–Bi": 2.81}, "neighbours": {"Pd1": "8 Pd at 2.73 Å and 4 Zn at 2.89 Å [cuboctahedron]", "Pd2, Pd3, Pd4 and Pd6": "8 Pd at 2.85 to 2.95 Å and 4 Bi at 2.87 to 2.99 Å [cuboctahedron]", "Pd5": "8 Pd (2 at 2.73, 4 at 2.89 and 2 at 2.95 Å), 2 Zn at 2.73 Å and 2 Bi at 2.81 Å [cuboctahedron]", "Zn": "12 Pd (8 at 2.73 and 4 at 2.89 Å) [cuboctahedron]", "Bi1 and Bi2": "12 Pd at 2.81 to 2.99 Å [cuboctahedron]"}, "shortest_distances_of_other_pairs_Å": {"Zn–Bi": 3.75}, "lowest_mixture_of_other_formulas": [{"formula": "Pd3Bi", "space_group": "Pmma", "share_of_atoms": 0.7, "formation_energy_eV_per_atom": -0.239, "structure_is_from": "the Materials Project"}, {"formula": "Pd5Bi", "space_group": "C2/m", "share_of_atoms": 0.15, "formation_energy_eV_per_atom": -0.195, "structure_is_from": "Alexandria"}, {"formula": "Pd2Zn", "space_group": "Pnma", "share_of_atoms": 0.15, "formation_energy_eV_per_atom": -0.48, "structure_is_from": "the Materials Project"}], "energy_above_that_mixture_meV_per_atom": 10}, "notes_on_the_results": {"notes": ["The values with spin–orbit coupling rest on a further run, with no atom moved. All the others leave it out. In our tests on four compounds of Pb, formation energies lay 0.12 eV per atom below measured enthalpies on average without the coupling, and 0.03 below with it. The coupling's change in the states at the Fermi level is only rough, above all near a band's edge, since its tetrahedra aren't corrected for the bands' curvature.", "The relaxed crystal is itself among the listed phases, one from Alexandria.", "No lower state came from starting with parallel spins."]}, "run_times": {"relaxation_and_ground_state": ["The learned potential PET-MAD, first guess at the structure, which DFT may not use (20 atoms): 13 s on 4 vCPUs (AMD EPYC).", "r²SCAN single point (20 atoms, 32 k-points, spin-polarised): 16 s on 16 vCPUs (AMD EPYC).", "r²SCAN single point, 3 runs (20 atoms): from 30 s (98 k-points, light settings) to 89 s (676 k-points) on 4 vCPUs (Intel Xeon), summing to 2.6 min.", "r²SCAN single point (20 atoms, 98 k-points, spin-polarised, light settings): 3 s on one H100 GPU.", "r²SCAN relaxation (20 atoms, 128 k-points, 5 steps): 15 s on 16 vCPUs (AMD EPYC).", "r²SCAN single point with band energies (20 atoms, 128 k-points, bands at 96 k-points): 4 s on one H100 GPU.", "r²SCAN single point with density of states (20 atoms, 50 k-points, 400-point k-mesh for the density of states): 29 s on 4 vCPUs (AMD EPYC 9R45).", "r²SCAN+SOC single point with density of states (20 atoms, 50 k-points, 400-point k-mesh for the density of states): 2.4 min on 4 vCPUs (AMD EPYC 9R45).", "Together these used 31 vCPU-minutes and 7 s of an H100."]}}